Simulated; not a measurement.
{"formula": "Rb3K3MgCl8", "space_group": "R-3m", "property": "band gap", "method": {"name": "HSE06, without phonons or spin–orbit coupling, but for the values that name the coupling", "program": "dft"}, "notes": ["Coordinates of k are in the reciprocal axes of the conventional cell."], "values": {"band_gap_eV": 6.09, "gap_type": "indirect", "valence_top_at": "zone-boundary point k = (0, 0.5, 1)", "conduction_bottom_at": "Γ", "least_direct_gap_eV": 6.15, "least_direct_gap_at": "Γ", "band_gap_with_spin_orbit_eV": 6.07}, "structure": {"cell": {"a": 8.772, "c": 22.291}, "sites": [["Rb", "9d", 0.5, 0, 0.5], ["K", "9e", 0.5, 0, 0], ["Mg", "3a", 0, 0, 0], ["Cl", "6c", 0, 0, 0.2549], ["Cl", "18h", 0.1383, 0.8617, 0.0656]], "relaxed_in": "r²SCAN+rVV10", "starting_structure": "a calculated one from the Alexandria database"}, "ground_state": {"method": "r²SCAN+rVV10", "program": "dft", "energy_above_hull_meV_per_atom": 41, "band_gap_eV": 5.28, "magnetic_order": "none"}, "notes_on_the_results": {"notes": ["The gap with spin–orbit coupling is HSE06's, less the 0.02 eV that the coupling takes from the gap in r²SCAN on this structure."], "on_the_method": {"known_error": "In our tests on 19 halides to which it gave over 6 eV, HSE06 was 2 eV narrower than the measured gap on average."}}, "run_times": {"this_property": ["HSE06 single point with band energies (15 atoms, 16 k-points, bands at 2 k-points): 12 s on 16 vCPUs (AMD EPYC).", "r²SCAN single point, 2 runs (15 atoms): 6 s (25 k-points) and 10 s (108 k-points) on 4 vCPUs (AMD EPYC).", "r²SCAN single point with band energies (15 atoms, 25 k-points, bands at 35 k-points): 8 s on 16 vCPUs (Intel Xeon).", "r²SCAN single point with band energies (15 atoms, 25 k-points, bands at 19 k-points): 8 s on 4 vCPUs (AMD EPYC).", "r²SCAN+SOC single point with band energies (15 atoms, 25 k-points, with a search for the band edges over many further k-points): 18 s on 16 vCPUs (Intel Xeon).", "Together these used 12 vCPU-minutes.", "Of these, the runs added for a study of the band edges with spin–orbit coupling (methods run: r²SCAN, r²SCAN+SOC) used 8.5 vCPU-minutes.", "A calculation may also rest on runs that weren't added for it."]}}